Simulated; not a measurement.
{"formula": "Rb3Bi", "space_group": "Fm-3m", "property": "refractive index and optical absorption", "method": {"name": "r²SCAN+rVV10 by independent particles, moved to HSE06's gap, without excitons, local fields, phonons or spin–orbit coupling", "program": "dft", "known_error": "In our test on PbTe, whose gap spin–orbit coupling nearly closes, this method falsely made it a solar cell of 28% efficiency."}, "notes": ["The onsets share the error of HSE06's gap. In our tests on 56 compounds of Tl, Pb or Bi, HSE06 without spin–orbit coupling missed the measured gap by 0.5 eV on average, and was usually too wide.", "The remaining notes are on the crystal's structure and ground state.", "The ground state's two gaps alone don't show whether spin–orbit coupling has inverted the bands.", "Without spin–orbit coupling, the gap in r²SCAN+rVV10 of a compound of Pb, Bi or Po can be far wider than the real one, as it is in PbTe and Bi₂Te₃.", "With spin–orbit coupling a gap in r²SCAN+rVV10 is usually too narrow, unless the bands are inverted, so it needn't be nearer the real one than the gap without."], "caution": "Some of these results are doubtful; see the notes after them.", "structure": {"cell": {"a": 8.893}, "sites": [["Rb", "4a", 0, 0, 0], ["Rb", "8c", 0.25, 0.25, 0.25], ["Bi", "4b", 0.5, 0.5, 0.5]], "relaxed_in": "r²SCAN+rVV10", "starting_structure": "a calculated one from the Materials Project"}, "values": {"refractive_index_at_long_wavelengths": 2.77, "electronic_permittivity": 7.69, "refractive_index_at_589_nm": 3.52, "abbe_number": null, "onset_of_direct_absorption_at_1_per_μm_eV": 0.82, "onset_above_band_gap_eV": 0.18, "onset_of_direct_absorption_at_10_per_μm_eV": 1.87, "direct_absorption_at_589_nm_per_μm": 17, "efficiency_of_an_ideal_solar_cell_0.5_μm_thick_by_direct_absorption_percent": 18.0}, "ground_state": {"method": "r²SCAN+rVV10", "program": "dft", "energy_above_hull_meV_per_atom": 0, "magnetic_order": "none"}, "notes_on_the_results": {"notes": ["Spin–orbit coupling takes much of HSE06's gap, so this spectrum, which lacks it, may be far from the real one.", "Every transition is moved up by 0.02 eV, which makes the least direct gap 0.78 eV, as in HSE06. The band gap in HSE06 is 0.64 eV, and without phonons nothing is absorbed between the two.", "The transition across r²SCAN+rVV10's least direct gap, at Γ, is allowed: its Kane energy 2|p|²/m is 6.01 eV, as a mean over polarisations. That is summed over the 3 transitions within about 0.03 eV of the lowest.", "Up to 8 eV, the mean ε₂, smoothed by 0.1 eV, has peaks of 14 at 2.9 eV, 2.5 at 5.4 eV and 1.2 at 7.6 eV.", "Light of 589 nm lies above the direct gap, so the index there is the real part of a complex one, which we haven't tested and which can change fast with the wavelength. The index doesn't rise from 656 nm to 486, where it is 3.30 and 3.19, so it has no Abbe number.", "Sunlight (AM1.5G) offers 61.1 mA/cm² above the band gap of 0.64 eV, of which a film 500 nm thick on a mirror, with no reflection at its front, absorbs 53.2 by direct transitions. With only the radiative loss of a perfect absorber with that gap, a film's efficiency would be 18.0%.", "Spin–orbit coupling, which is left out, narrows the least direct gap by 0.45 eV, and may move the onsets by as much. A solar cell's efficiency could be far from this one.", "Spin–orbit coupling may invert these bands, which would make this spectrum's edge false."]}, "run_times": {"this_property": ["HSE06 single point with band energies (4 atoms, 5×5×5 k-mesh, bands at 3 k-points): 17 s on 16 vCPUs (AMD EPYC).", "r²SCAN+rVV10 single point with independent-particle optics (4 atoms, 6×6×6 k-mesh, 51 bands, k·p interpolation between the k-points): 17 s on 4 vCPUs (AMD EPYC).", "r²SCAN+rVV10 single point with independent-particle optics (4 atoms, 6×6×6 k-mesh, 1 k-point for the optics, 9 empty bands): 10 s on 4 vCPUs (AMD EPYC).", "Together these used 6.3 vCPU-minutes."]}}